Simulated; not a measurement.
{"title": "The residual resistivity of amorphous Ta60Si15C25", "composition, at.%": {"Ta": 60.0, "Si": 15.0, "C": 25.0}, "series": ["The residual resistivity of amorphous Ta–Si–C with Ta:Si about 4:1", "The residual resistivity of amorphous Ta–Si–C with about 25 at.% C"], "method": "The Kubo–Greenwood formula, summed by our own script on the levels and velocities of plane-wave PAW DFT in VASP 6.6.1, in r²SCAN, PBEsol and LDA, all on structures that PBEsol relaxed at 520 eV on 2×2×2 k-points. Each method has one self-consistent run on each cell, on 8 other inequivalent k-points, at 400 eV, with a Gaussian smearing of 0.1 eV and the PBE PAW datasets C, Si and Ta. The runs have no spin, and no moments were tried. A periodic cell conducts perfectly by itself, so each one's conductivity, as a mean over directions, was summed with an added scattering rate η of 0.1 to 0.5 eV (a Lorentzian's half width), and fitted to 1/(ρ + aη) + cη. The result is the cells' mean ρ, and the extrapolation is our own. The atoms are at rest, so it leaves out phonons, as well as grain boundaries, surfaces, spin–orbit coupling and localisation beyond the cell.", "structures found by": "Three glasses of 140 atoms in a cube were quenched on the learned potential PET-MAD-XS, which has no spin, with every mass set to 40 u. Each random packing was held at 4200 K for 4 ps, cooled to 1260 K at a fixed volume, in 20 ps, and then further at zero pressure. The learned potential PET-MAD relaxed its atoms, and PBEsol then relaxed those and its volume. That is a far faster quench than any real one, and a deposited film may be less dense, differently ordered, partly crystalline or of several phases.", "our tests": "We haven't tested the size of the glass's cell, or the speed of its quench.", "lab check": "This method missed its lab check on glasses. r²SCAN (or PBEsol, for one with moments) was off by a factor of 1.5 on average, where our limit for passing is 1.35, against the measured resistivities of 14 amorphous alloys of transition metals with Si, Al or N. It was too low for 12 of them, and sevenfold too low for the richest in Si. It also put two of Ti with Si in the wrong order, among three pairs that differ only in composition. All were of two elements, only one had N, and none had Cu, Ru, Rh, Ir, B, C, O or two transition metals.", "results": {"r²SCAN": {"the residual resistivity, in µΩ·cm": 187, "the same from each cell alone, µΩ·cm": [192, 191, 178], "the same from η of 0.2 to 0.6 eV, µΩ·cm": 186, "states at the Fermi level, per eV and atom": 0.41}, "PBEsol": {"the residual resistivity, in µΩ·cm": 178, "the same from each cell alone, µΩ·cm": [184, 179, 170], "the same from η of 0.2 to 0.6 eV, µΩ·cm": 178, "states at the Fermi level, per eV and atom": 0.45}, "LDA": {"the residual resistivity, in µΩ·cm": 176, "the same from each cell alone, µΩ·cm": [182, 176, 169], "the same from η of 0.2 to 0.6 eV, µΩ·cm": 176, "states at the Fermi level, per eV and atom": 0.45}}, "the methods' range, as % of their mean": 6, "each element's rough share of the states at the Fermi level within the atoms' spheres, in r²SCAN, %": {"Ta": 92, "Si": 3, "C": 5}, "the relaxed cells, in PBEsol": {"density, g/cm³": 13.6, "shortest and typical distance from an atom of the first element to the nearest of the second, Å": {"Si–Si": [2.28, 2.69], "Si–C": [1.89, 3.07], "Si–Ta": [2.39, 2.54], "C–C": [1.44, 2.86], "C–Ta": [2.03, 2.12], "Ta–Ta": [2.55, 2.82]}}, "the first cell": {"vectors, Å": [[12.546, 0.0, 0.0], [0.0, 12.546, 0.0], [0.0, 0.0, 12.546]], "atoms, Å": [["C", 2.29, 0.51, 8.63], ["C", 3.02, 3.72, 2.81], ["C", 7.61, 10.21, 5.98], ["C", 9.65, 7.87, 6.26], ["C", 11.03, 11.74, 7.4], ["C", 9.87, 4.92, 7.05], ["C", 6.14, 8.29, 11.34], ["C", 4.67, 2.27, 5.54], ["C", 10.24, 1.69, 9.08], ["C", 2.03, 8.84, 7.81], ["C", 9.02, 1.38, 6.42], ["C", 12.18, 10.79, 10.27], ["C", 9.82, 0.88, 2.07], ["C", 5.93, 4.69, 9.62], ["C", 3.91, 0.52, 0.02], ["C", 4.35, 6.48, 6.08], ["C", 8.38, 10.3, 0.95], ["C", 3.11, 3.31, 7.41], ["C", 1.75, 10.9, 12.11], ["C", 9.44, 11.48, 4.5], ["C", 0.38, 6.42, 1.92], ["C", 0.11, 2.41, 2.6], ["C", 11.53, 9.46, 5.21], ["C", 5.45, 3.76, 1.31], ["C", 3.47, 9.36, 10.26], ["C", 12.45, 0.61, 12.34], ["C", 1.16, 11.23, 6.01], ["C", 9.18, 8.7, 8.8], ["C", 5.72, 4.38, 8.23], ["C", 8.64, 6.95, 12.24], ["C", 0.45, 2.51, 6.68], ["C", 1.82, 9.49, 3.6], ["C", 6.88, 2.59, 11.3], ["C", 0.67, 11.22, 1.94], ["C", 8.86, 5.7, 9.46], ["Si", 8.39, 3.63, 3.27], ["Si", 11.22, 4.71, 4.39], ["Si", 6.23, 9.29, 5.05], ["Si", 10.28, 3.52, 12.01], ["Si", 0.12, 7.17, 11.0], ["Si", 12.27, 8.21, 0.89], ["Si", 6.46, 5.16, 0.37], ["Si", 9.6, 10.64, 11.98], ["Si", 4.78, 9.99, 1.31], ["Si", 7.58, 0.5, 8.36], ["Si", 3.67, 7.88, 4.75], ["Si", 0.96, 5.33, 4.99], ["Si", 8.36, 7.29, 2.98], ["Si", 6.9, 1.34, 3.27], ["Si", 1.37, 5.32, 8.54], ["Si", 7.1, 4.24, 5.15], ["Si", 3.36, 11.23, 6.17], ["Si", 2.21, 3.05, 11.19], ["Si", 8.18, 12.21, 11.13], ["Si", 5.61, 11.83, 9.65], ["Si", 3.01, 5.42, 11.38], ["Ta", 6.3, 6.77, 5.23], ["Ta", 10.05, 6.82, 8.07], ["Ta", 9.49, 3.31, 5.77], ["Ta", 1.7, 11.58, 3.86], ["Ta", 1.55, 0.62, 6.49], ["Ta", 9.71, 8.47, 0.88], ["Ta", 2.44, 3.05, 5.45], ["Ta", 4.99, 3.03, 3.46], ["Ta", 4.08, 1.26, 7.45], ["Ta", 8.98, 11.82, 6.6], ["Ta", 4.83, 4.21, 6.39], ["Ta", 10.63, 3.05, 2.17], ["Ta", 1.07, 12.38, 10.45], ["Ta", 9.22, 9.28, 4.68], ["Ta", 11.86, 1.94, 10.44], ["Ta", 3.81, 11.09, 11.62], ["Ta", 4.39, 0.41, 4.65], ["Ta", 3.53, 5.45, 4.15], ["Ta", 11.08, 1.37, 7.21], ["Ta", 1.91, 0.09, 0.72], ["Ta", 3.67, 1.15, 10.33], ["Ta", 5.32, 6.57, 8.08], ["Ta", 2.09, 1.73, 3.05], ["Ta", 0.98, 4.41, 2.64], ["Ta", 10.29, 0.78, 0.04], ["Ta", 3.9, 5.26, 1.33], ["Ta", 10.64, 9.54, 7.28], ["Ta", 1.44, 2.51, 8.58], ["Ta", 0.18, 4.57, 10.61], ["Ta", 10.23, 6.22, 11.05], ["Ta", 10.88, 9.04, 10.19], ["Ta", 9.48, 0.99, 4.15], ["Ta", 4.16, 10.22, 3.87], ["Ta", 7.06, 9.57, 2.45], ["Ta", 6.87, 1.68, 5.96], ["Ta", 6.71, 10.27, 11.96], ["Ta", 11.73, 7.34, 5.52], ["Ta", 10.51, 12.06, 9.5], ["Ta", 4.95, 12.54, 1.95], ["Ta", 5.43, 6.31, 10.9], ["Ta", 0.4, 10.73, 8.12], ["Ta", 8.96, 5.36, 1.15], ["Ta", 2.96, 7.37, 9.46], ["Ta", 10.15, 3.87, 9.01], ["Ta", 5.99, 11.21, 7.04], ["Ta", 4.07, 8.31, 12.05], ["Ta", 7.8, 4.52, 10.83], ["Ta", 8.72, 1.92, 10.5], ["Ta", 7.81, 12.42, 1.26], ["Ta", 7.18, 11.56, 4.27], ["Ta", 11.61, 11.58, 5.27], ["Ta", 6.8, 7.55, 0.66], ["Ta", 4.18, 8.86, 6.93], ["Ta", 8.15, 10.46, 9.24], ["Ta", 3.21, 10.98, 8.76], ["Ta", 11.81, 5.38, 0.52], ["Ta", 12.08, 9.66, 3.09], ["Ta", 7.95, 7.62, 10.25], ["Ta", 7.62, 8.41, 7.18], ["Ta", 9.79, 11.15, 2.43], ["Ta", 0.19, 7.7, 8.35], ["Ta", 2.3, 6.64, 6.65], ["Ta", 12.02, 0.35, 2.36], ["Ta", 1.24, 9.21, 5.71], ["Ta", 3.71, 4.27, 9.16], ["Ta", 1.81, 6.89, 0.42], ["Ta", 4.38, 7.67, 2.37], ["Ta", 12.09, 10.94, 0.05], ["Ta", 0.32, 2.67, 0.44], ["Ta", 11.04, 6.71, 2.85], ["Ta", 6.47, 5.4, 2.85], ["Ta", 5.49, 9.12, 9.47], ["Ta", 6.14, 2.47, 9.18], ["Ta", 12.19, 2.26, 4.69], ["Ta", 1.48, 7.38, 3.37], ["Ta", 9.1, 6.13, 5.27], ["Ta", 5.96, 0.75, 11.87], ["Ta", 1.37, 9.43, 10.72], ["Ta", 5.03, 3.59, 11.56], ["Ta", 3.58, 2.45, 0.92], ["Ta", 2.09, 9.64, 1.38], ["Ta", 7.32, 2.79, 0.93], ["Ta", 7.73, 5.0, 7.68], ["Ta", 12.06, 4.49, 6.95]]}, "notes_on_the_results": {"doubts": ["Up to 2 of a cell's light atoms ended within 1.6 Å of another, and so are bonded to each other."]}, "run_times": ["melting and quenching, on the learned potential PET-MAD-XS, 3 runs (140 atoms): 945 to 1,071 s each on 4 vCPUs (AMD EPYC, Intel Xeon).", "relaxations with the learned potential PET-MAD, and not DFT, 3 runs (140 atoms): 18 to 39 s each on 4 vCPUs (AMD EPYC).", "PBEsol relaxation, in VASP, 6 runs (140 atoms): 294 to 1,911 s each on 32 vCPUs (AMD EPYC, Intel Xeon).", "r²SCAN single point with optical matrix elements, in VASP, 3 runs (140 atoms): 612 to 1,125 s each on 32 vCPUs (AMD EPYC).", "PBEsol single point with optical matrix elements, in VASP, 3 runs (140 atoms): 448 to 501 s each on 32 vCPUs (AMD EPYC).", "LDA single point with optical matrix elements, in VASP, 3 runs (140 atoms): 380 to 566 s each on 32 vCPUs (AMD EPYC)."]}